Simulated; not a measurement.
{"formula": "La4YSb5", "space_group": "I4/m", "property": "optical response and colour of a metal", "method": {"name": "r²SCAN+rVV10", "program": "dft", "known_error": "In our tests on 21 metals, its reflectance near 633 nm missed the measured one by 4 percentage points in the median, but by 19 to 28 in copper, TiN and AuAl₂, and in an earlier test by 38 in VN."}, "notes": ["The spectrum is that of independent particles, without local fields or spin–orbit coupling. The free electrons' damping isn't calculated, but taken as 0.1 eV. The transitions between bands are smeared by 0.1 eV, and their lifetimes, which would smooth peaks and dips, are left out.", "A reflectance is a flat surface's at normal incidence, and the colour is that of its mirror reflection in daylight. They and ε are means over polarisations. The film is free-standing and has that mean ε, and the sunlight is AM1.5G. The sphere is far smaller than the wavelength, and a value for a range is a mean over photon energy. The dip is the lowest clear local minimum from 390 to 750 nm, and its place is only rough.", "r²SCAN+rVV10 misplaces the f levels of La, so the transitions from or to them are unreliable."], "caution": "Some of these results are doubtful; see the notes after them.", "values": {"unscreened_plasma_energy_of_free_electrons_eV": null, "polarisation_of_plasmon_and_onset": "none, as they are those of the mean ε", "lowest_plasmon_eV": null, "interband_onset_eV": null, "reflectance_percent": {"450 nm": 38, "550 nm": 37, "633 nm": 36, "650 nm": 36}, "permittivity_at_633_nm": {"ε1": 9.3, "ε2": 9.5}, "dip_in_reflectance": {"wavelength_nm": 650, "reflectance_percent": 36}, "interband_ε2": {"0.5 eV": 3.7, "0.75 eV": 11, "1 eV": 12, "1.25 eV": 13, "1.5 eV": 12, "2 eV": 9.6, "3 eV": 11, "5 eV": 10}, "colour_CIELAB": {"L*": 67, "a*": -1, "b*": -1, "C*": 1}, "sunlight_absorbed_by_an_opaque_piece_percent": 61, "daylight_through_a_10_nm_film_percent": 38, "width_of_hyperbolic_range_eV": 0.0, "absorption_of_a_small_sphere_in_water_um2_per_um3": {"400 to 700 nm": 12, "700 to 1350 nm": 4.9}, "mean_interband_ε2_from_800_to_2500_nm": 11}, "structure": {"cell": {"a": 10.216, "c": 6.473}, "sites": [["La", "8h", 0.2001, 0.4025, 0], ["Y", "2a", 0, 0, 0], ["Sb", "2b", 0, 0, 0.5], ["Sb", "8h", 0.0981, 0.707, 0]], "relaxed_in": "r²SCAN+rVV10", "starting_structure": "a calculated one from the Alexandria database"}, "ground_state": {"method": "r²SCAN+rVV10", "program": "dft", "energy_above_hull_meV_per_atom": 13, "magnetic_order": "none"}, "notes_on_the_results": {"notes": ["In this method it is a semimetal, whose few free carriers depend on how the Fermi level is smeared. Their plasma energy comes out about 1.2 eV, which is too rough to count as a value, and the plasmon gets none either.", "Up to 8 eV, the mean ε₂ of the transitions between bands has local peaks of 13 at 1.3 eV, 12 at 3.5 eV and 10 at 5.0 eV. It is already over 1 at 0.3 eV, the lowest energy that is looked at, so no onset is given.", "The absorption of a small sphere of it in water has no strong, clear peak between 0.5 and 5 eV, but rises to 43 μm² per μm³ by 5 eV. The sphere's plasmon needs ε₁ near −3.5 and a small ε₂.", "The remaining notes are on the crystal's structure and ground state.", "Spin–orbit coupling takes the ground state's density of states at the Fermi level from 0.09 to 0.11 per eV per atom."]}, "run_times": {"this_property": ["r²SCAN+rVV10 single point with independent-particle optics (10 atoms, 180 k-points, 90-point k-mesh for the optics, 209 bands, k·p interpolation between the k-points): 2.2 min on 4 vCPUs (AMD EPYC)."]}}